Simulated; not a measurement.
{"formula": "ZrNb2Ru3", "space_group": "Cmmm", "property": "plasma frequency and Fermi velocity", "method": {"name": "r²SCAN", "program": "The DFT code and BoltzTraP2 26.3.1", "known_error": "In our tests on 28 metals, its plasma frequencies missed the measured ones by 13% in the median and were mostly too high, most of all in the magnets Fe and FeSn, at 1.7 and 2.6 times the measured."}, "notes": ["BoltzTraP2 interpolated the bands from 860 irreducible k-points. The sums over the Fermi surface are at 300 K, without spin–orbit coupling. The plasma frequency is Drude's, unscreened. All electrons are taken to have one mean free path λ, which isn't calculated. Correlations that make electrons heavier are left out.", "These are the figures of the magnetic order that is given, and can change much with that order."], "caution": "The crystal's structure or ground state is in some doubt; see the notes after the results.", "values": {"plasma_frequency_eV": 4.88, "rms_fermi_velocity_1e5_m_per_s": 3.94, "resistivity_times_mean_free_path_1e-16_ohm_m2": 9.2, "lowest_plasma_frequency_eV": 3.67, "highest_plasma_frequency_eV": 5.42, "resistivity_times_mean_free_path_along_best_axis_1e-16_ohm_m2": 7.27, "resistivity_times_mean_free_path_along_worst_axis_1e-16_ohm_m2": 15.6, "spin_polarisation_of_current_percent": 2}, "structure": {"cell": {"a": 4.513, "b": 13.569, "c": 3.188}, "sites": [["Zr", "2a", 0, 0, 0], ["Nb", "4i", 0, 0.3295, 0], ["Ru", "2c", 0.5, 0, 0.5], ["Ru", "4j", 0, 0.1676, 0.5]], "relaxed_in": "r²SCAN", "starting_structure": "a calculated one from the Alexandria database"}, "ground_state": {"method": "r²SCAN", "program": "dft", "energy_above_hull_meV_per_atom": 74, "magnetic_order": "ferromagnetic"}, "notes_on_the_results": {"notes": ["The plasma frequency is 5.42 eV along c, 5.34 along a and 3.67 along b, with a root mean square of 4.88.", "The resistivity times λ is 7.27 × 10⁻¹⁶ Ω m² along c, 8.03 along a and 15.6 along b, with a harmonic mean of 9.20.", "The mean plasma frequency is 3.48 eV for the majority spin and 3.42 eV for the minority spin, which add in squares. In these sums the two spins have 0.73 and 0.22 states per eV and atom, with root-mean-square velocities of 3.21 and 5.74 × 10⁵ m/s. With one relaxation time, the current's spin polarisation is 2%, in favour of the majority spin.", "The remaining notes are on the crystal's structure and ground state.", "DFT often gives a metal weak moments that the real one lacks, so this one's may not be real.", "The ground state leaves out spin–orbit coupling, which is strong on Ru, and can change or remove the moments, and with them the order and any gap."]}, "run_times": {"this_property": ["r²SCAN single point with band energies, 6 runs (6 atoms, 960 k-points, spin-polarised): from 17 s (bands at 430 k-points) to 40 s (bands at 320 k-points) on 16 vCPUs (Intel Xeon), summing to 2.6 min.", "BoltzTraP2, band interpolation and Boltzmann transport, 3 runs (6 atoms): from 9 s (18 bands, 140 irreducible k-points) to 14 s (19 bands, 860 irreducible k-points) on 4 vCPUs (AMD EPYC), summing to 36 s.", "Together these used 43 vCPU-minutes."]}}